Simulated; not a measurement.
{"film": "RuSi", "face": "CsCl-type RuSi(110)", "precursor": "Ru(dmbd)(CO)3", "co_reactants": ["SiH4"], "abbreviations": {"dmbd": "2,3-dimethylbutadiene, C6H10"}, "about": "A calculated cycle of thermal atomic layer deposition (ALD), in growth on one face of the film itself, so it says nothing of nucleation on another material. Its values are calculated, and use a measurement only where they say so. The precursor and the process may never have been tried, and volatility wasn't calculated. * marks an adsorbed species, (g) a gas and (s) a solid. Formulas show which atoms are joined, and no multiple bonds.", "caveat": "In rev-vdW-DF2's tests of this slab with Cl, CO and an adatom, a finer k-mesh than the energies' moved an energy of adsorption by up to 0.03 eV (1.5%), a wider cell (where the site was the same) by 0.02 eV (1.1%), and more held layers by 0.04 eV (2.2%), where the percentages are of those energies' mean size. The film is taken to be this form of the crystal, though it may grow in another, or be amorphous.", "series": ["Thermal ALD on CsCl-type RuSi(110) with SiH4, in which the metal's precursor changes", "Thermal ALD on CsCl-type RuSi(110) from Ru(dmbd)(CO)3, in which the co-reactant changes", "Thermal ALD from Ru(dmbd)(CO)3 and SiH4, in which the film or its face changes"], "conditions": "Ru(dmbd)(CO)3 at 10 Pa for 2 s, then SiH4 at 100 Pa for 10 s, each followed by 5 s in vacuum.", "method": {"slab": "The slab was cut from the crystal at rev-vdW-DF2's lattice (a = 2.931 Å), and is 6.3 Å thick, with its lowest 50% of atoms held and Ru and Si outermost. In rev-vdW-DF2 it had the lowest surface energy of 8 endings of 5 low-index faces that aren't polar, each in its smallest cell, at chemical potentials midway between those of the film's equilibria with its two neighbouring solids.", "dft": "Plane-wave PAW DFT in our DFT code. Each adsorbed fragment and each step was calculated alone on a slab about 11 to 14 Å wide. Learned potentials proposed poses and paths, and rev-vdW-DF2 gave the structures and the adsorbates' harmonic vibrations. r²SCAN+rVV10, optB88-vdW and RPBE are single points on those. optB88-vdW is close kin to rev-vdW-DF2, so their agreement shows little. RPBE has no dispersion, and can leave a molecule unbound on those structures, which acts as a false barrier to its landing, so its kinetics means little for bulky precursors.", "network": "The steps were listed by rule: the loss of each ligand, the scissions of small fragments, chosen transfers of H and of ligands, and the ways to volatile products. A step outside that list may be faster. A metal complex or silane that any of our cycles doses is taken only in the pose in which it lands, even where a step makes it on the face. Some have a form that is lower by 0.2 to about 2 eV, so such a step can be far too slow. A larger ligand breaks down only by the one or two routes that a rough search with the learned potential PET-MAD found easiest, and takes H in one order. That choice matters: for one Ru precursor, adding other cycles' carbon fragments cut the growth 7 to 600 times, and the precursor's own deposition thousands of times.", "rates": "Harmonic transition-state theory, on the adsorbates' own modes less a saddle's lowest, with those under 50 cm⁻¹ raised to that, and ideal gases with their full entropy. There's no tunnelling, and equivalent paths count once. Diffusion and a molecule's landing in its adsorbed state are assumed to have no barrier. An atom joins or leaves a solid, with no barrier, as a bare adatom. On a flat face a lone one usually lies well above the solid, so the last ligand may leave more easily at a real step or island. A metal atom can also do so with one of the face's O, as at a kink, and in a further run with one halogen. Either can give etching, which may or may not be real. Where DFT's layers of a compound film's own elements, or of Al or Zn, gather into islands, atoms also pass straight between those and the solids, which can speed etching as well as growth, though a step's values are a lone adatom's. Other atoms first have to leave theirs.", "simulation": "Our own mean-field rate equations, with 15 sites a nm² and nothing fitted to measurements, ran from the clean face for up to 100 cycles. Residues can go on building up for thousands, so even a growth that isn't marked as still changing may later fall, or stop. By-products never return, one with a metal, Si or B but no C or H leaves no faster than its vapour pressure in that functional allows (where it isn't also a reactant, and the calculated solids and 100 Pa of O2 can make it up; RPBE's is often many powers of ten above the others', and can give false etching), and the face keeps its structure. In a cycle, residues stay on top and block the face, and a solid that their chemical potentials favour is only noted. The precursor was also run by itself, on the steps that all its cycles on this face share, and once more with its metal's carbides, nitrides, oxides and phosphides free to grow and one atomic layer of the film within reach. Any carbon of its own can also become graphite, with no barrier, in a third such run, and in no other. In those three its own O, and its N except on a nitride, are crowded as its other fragments are. No other solid has a surface of its own, so the model can miss the growth of an oxide that ends a real window. The cycles ended sooner only where they repeated exactly, or were very slow to integrate. Any others are marked as still changing if their deposit varied by over 5% plus 0.005 atoms a nm² in the last 30, unless they swing. A swing's mean can depend on the time steps. The metal and each calculated compound of the film's two elements can grow, with no barrier to nucleation or to mixing, though a bare metal atom reaches a compound only through its pure solid, and one atomic layer of the earlier film can react in each cycle, or in the whole of a reactant's run by itself. Many windows rest on that depth. Si or B that nothing takes up stays adsorbed, so its dose limits itself by assumption. Bare foreign adatoms that are under 1e-20 a site name no solid, unless the face also holds islands of them, or bare carbon chains.", "crowding": "A fragment's binding weakens as in DFT's layers of it, or of one with the same two or more atoms other than H, and steeply beyond the densest, which a small cell can make too sharp for a large ligand. Any other, and NH3, is raised by the layer's spreading pressure times its van der Waals footprint, and if it's volatile by at most its binding. Any attraction in DFT's layers is left out, unless single atoms gather into islands. A gas with a calculated vapour pressure counts as volatile above 1e-4 Pa, a sharp switch that can itself start or stop the growth. Only this cycle's own layers lend their curves, so another cycle on this face may crowd the same fragment differently. A molecule that may lie on top of the layer takes almost no room, so one that evaporates slowly can pile up past a layer. A metal complex's saddle is raised as its reactants are, and any other by the mean of its two sides. There are no hydrogen bonds between unlike species, so NH3 and H2O are hindered too much. In 5678 of our rev-vdW-DF2 calculations of a fragment or a saddle in a layer of another, made after this rule was chosen, the mean rise was 0.52 eV, and 0.80 eV by this rule, whose mean error was 0.50 eV (77% of the rises' mean size). 40% of those layers were of O, CO, Cl or F, and 75% on pure metals. A full layer can jam, since a step's products need their whole size in it, which can give a false lack of growth. Growth can be very sensitive to those sizes: making one residue 7% smaller cut one cycle's a hundredfold, and giving fragments that differ only in H their own sizes, in place of one, moved some onsets by over 200 K, in several functionals alike. The model also assumes that H crowds only H, that bare metal atoms crowd only each other, that a co-reactant's own O, N, halogen, Si, B, Al or Zn species crowd only each other (but for O beside a halide or oxide precursor), and that all the rest crowd each other. In DFT's layers those groups do crowd each other. The assumption stands in for a real layer's defects and for reactions on top of it, so the groups' amounts can add up to more than a real face holds. One further run has a single group. Where a layer was calculated in two cells, and its lone fragment binds more strongly in the wider one than in the narrower, that gain is left out, as is any smaller repulsion."}, "checks_against_measurements": ["This model missed our pass mark against published processes (70% of each outcome right, and temperatures within 50 K, better than guessing their median and 75% in order). So did an earlier version, whose cases guided its changes. It ran at its own doses, on flat faces, and is fitted to no case, but wasn't built blind to any. Growth counted, self-limited or not, at any temperature that the paper tried, unless one foreign solid stayed favoured. The figures are rev-vdW-DF2's. Its new cases are too few for a pass. Of 6 processes that grew the metal, it grew it in 3, but all of those are just old cases with one more dose. In 6 that grew an oxide or a nitride, it grew no metal, but nothing else either. For 7 precursors, its temperatures of decomposition were a mean 219 K from the published ones (42% of the absolute temperature; +162 K with its sign), or 120 K (23%; +40 K) if their carbon can become graphite, against 85 K for guessing their median. Many of the published ones are only upper bounds, and one is disputed. On the old cases, which are no test of the changes, it grew the metal in 19 of the 24 that did (RPBE in 4, and rev-vdW-DF2 in 2 if every adsorbate crowds every other), and wrongly in 3 of the 11 that didn't. It was off by 78 K (16%; +58 K) in 18 lowest reported temperatures of growth, against 47 K for guessing, and by 267 K (50%; +255 K) in 8 of decomposition, or 126 K (24%; +37 K) with graphite, against 86 K. Temperatures outside 50 to 650 °C count as those ends, and without graphite 9 of the 15 precursors didn't decompose below 650 °C. Most of the processes that grew the metal burn the ligands of Ru, Rh or Ir, and none confirms the model's growth from a chloride, or of a silicide or an aluminide.", "Against the tabulated enthalpies of 26 whole reactions of 12 precursors (halides, carbonyls and RuO₄), for each molecule of precursor, the mean absolute error was 1.57 eV (47% of the mean size) in rev-vdW-DF2, 1.59 (47%) in r²SCAN+rVV10, 1.94 (57%) in optB88-vdW and 1.76 (52%) in RPBE. Every one was too far uphill in every method, so the methods' spread doesn't show this error. VASP repeated three of them in all but RPBE, and was a further 0.05 to 0.36 eV uphill (2% to 13% of the error). In rev-vdW-DF2, 93 differences between them of over 0.3 eV (5.1 on average) were 15% off, and 95% had the right sign. So rev-vdW-DF2 missed our pass mark (0.5 eV and 15%). For 3 that burn two precursors' ligands, the mean absolute error was 5.53 eV (8.9% of the mean size) in rev-vdW-DF2, 4.46 (7.1%) in r²SCAN+rVV10, 5.67 (9.1%) in optB88-vdW and 4.88 (7.8%) in RPBE. So rev-vdW-DF2 missed our pass mark (the same).", "Against 15 barriers of small molecules on Ru, Rh, Ir and NiAl, derived from measurements (three are those of functionals that match molecular beams, one of them RPBE), the mean absolute error was 0.41 eV (46% of the mean size) in rev-vdW-DF2, 0.50 (55%) in r²SCAN+rVV10, 0.35 (39%) in optB88-vdW and 0.16 (18%) in RPBE. On average rev-vdW-DF2 put the 7 from the gas 0.56 eV (77%) too low, the 5 splittings on the surface 0.29 eV (31%) too low and the 3 recombinations 0.28 eV (22%) too high. In rev-vdW-DF2, 29 differences between them of over 0.2 eV (0.87 on average) were 58% off, and 86% had the right sign. So rev-vdW-DF2 missed our pass mark (0.2 eV and 25%, with differences under 50% off and 85% right in sign). RPBE met it. Trends between faces are barely tested. No measured case had a halogen, a precursor or a large ligand, or was on Mo or a silicide.", "Against 9 binding energies of H, O and small molecules on Ru, Rh and Ir, derived from measurements, the mean absolute error was 0.33 eV (29% of the mean size) in rev-vdW-DF2, 0.49 (43%) in r²SCAN+rVV10, 0.33 (29%) in optB88-vdW and 0.29 (25%) in RPBE. In rev-vdW-DF2, all of them were too strong. RPBE's error is mostly that of NH₃ and two alkanes, which it binds too weakly or not at all. In rev-vdW-DF2, 7 differences between them of over 0.2 eV (0.61 on average) were 25% off, and 100% had the right sign. So rev-vdW-DF2 missed our pass mark (0.2 eV and 25%, with differences under 50% off and 85% right in sign). Trends between faces are barely tested. No measured case had a halogen, a precursor or a large ligand, or was on Mo or a compound."], "this_network": {"fragments": 74, "steps": {"with a saddle": 98, "with no saddle on their lowest proposed path": 1, "with an estimated top": 4}, "layers": 15}, "how_steps_are_given": "Each functional's list is the reaction energy and the barrier (electronic, in eV), and log10 of the rate constant per second at 200, 300 and 400 °C. All are for the bare face, and count from reactants that lie apart, so crowding changes them. A rate is the constant times each reactant's coverage, and a landing's is for one site at its dose's pressure. The bonds and the prefactor are rev-vdW-DF2's, and the prefactor goes with the electronic barrier at 300 °C. The lists of fastest steps rank only scissions, chosen transfers and desorption, and not additions or most other reverse steps, which may be faster.", "cycle": {"simulation": "rev-vdW-DF2's at 400 °C", "outcome": "self-limited growth, off the film's composition, with solid SiC favoured", "its last cycle's balance for each Ru atom, to two figures, without traces but with side reactions, which an endless supply of gas can make huge": "Ru(dmbd)(CO)3(g) + 1.5 SiH4(g) → 0.5 Ru2Si3(s) + 3 C2H2(g) + 3 CO(g) + 5 H2(g)", "route": "One closed route along that cycle's net flows, for one unit of Ru2Si3. Others run beside it, so its net reaction needn't be the balance.", "net": {"reaction": "2 Ru(dmbd)(CO)3(g) + 3 SiH4(g) → Ru2Si3(s) + 6 C2H2(g) + 6 CO(g) + 10 H2(g)", "electronic energy, and free energy at 200, 300 and 400 °C with each gas at 1 bar, in eV": {"rev-vdW-DF2": [17.52, 4.51, 2.19, -0.14], "r²SCAN+rVV10": [18.91, 5.9, 3.58, 1.24], "optB88-vdW": [17.52, 4.51, 2.19, -0.14], "RPBE": [16.16, 3.15, 0.83, -1.51]}, "agreement": "The functionals agree on the sign at 300 °C, where they differ by up to 2.75 eV, or 125% of its mean size.", "by_other_methods": {"about": "Enthalpy at 298 K, partly from measurement. The gases and the solid's free atoms are in each method, in Gaussians, with rev-vdW-DF2's vibrations. The atoms condense by their elements' measured enthalpies of sublimation (CRC Handbook, 2000), and a compound forms from its elements in rev-vdW-DF2. It has no spin–orbit coupling, whose lowering of a heavy atom would put deposition further downhill. No rate or simulation uses it. Against the tabulated enthalpies of 12 reductions of gaseous halides and oxides by H₂, the mean absolute error was 0.46 eV (20% of the mean size) in ωB97M-V, 0.55 (23%) in ωB97M(2) and 0.35 (15%) in CCSD(T). So ωB97M-V missed our pass mark (0.5 eV and 15%). On the 26 reactions by which the slabs' methods were checked, the mean absolute error was 0.72 eV (21% of the mean size) in ωB97M-V, 0.85 (25%) in ωB97M(2) and 0.32 (9.4%) in CCSD(T). On the 3 that burn ligands, the mean absolute error was 1.68 eV (2.7% of the mean size) in ωB97M-V, 1.68 (2.7%) in ωB97M(2) and 0.32 (2.1%) in CCSD(T) (on the 1 that gave a value). No scored case had Rh or Ir.", "enthalpy_at_25_°C_eV": {"CCSD(T)": 13.21, "ωB97M-V": 13.13, "ωB97M(2)": 14.76}}}, "doses": [{"dose": "Ru(dmbd)(CO)3", "sum": "2 Ru(dmbd)(CO)3(g) + 2 C2* + 3/5 Si* → 1/5 Ru2Si3(s) + 8/5 Ru(CH3C(CH)C(CH2)CH3)* + 2 C2H2(g) + 4/5 CH2CC* + 6 CO(g)", "steps": [{"step": "Ru(dmbd)(CO)3(g) → Ru(dmbd)(CO)3*", "times": "2", "rev-vdW-DF2": [-0.8, 0.0, 3.7, 3.7, 3.6], "r²SCAN+rVV10": [-1.0, 0.0, 3.7, 3.7, 3.6], "optB88-vdW": [-0.89, 0.0, 3.7, 3.7, 3.6], "RPBE": [0.55, 0.55, -7.1, -6.0, -5.1]}, {"step": "Ru(dmbd)(CO)3* → Ru(dmbd)(CO)2* + CO*", "times": "2", "note": "Its top isn't a converged saddle, but is held where a learned potential's was.", "rev-vdW-DF2": [-2.07, 0.0, 13.0, 13.1, 13.1], "r²SCAN+rVV10": [-2.14, 0.0, 13.0, 13.1, 13.1], "optB88-vdW": [-1.94, 0.0, 13.0, 13.1, 13.1], "RPBE": [-1.48, 0.19, 8.8, 9.2, 9.4], "log10_prefactor": 13.1}, {"step": "Ru(dmbd)(CO)2* → Ru(dmbd)(CO)* + CO*", "times": "2", "rev-vdW-DF2": [-0.5, 0.12, 11.2, 11.4, 11.6], "r²SCAN+rVV10": [-0.56, 0.13, 11.1, 11.3, 11.5], "optB88-vdW": [-0.48, 0.11, 11.4, 11.6, 11.7], "RPBE": [-0.71, 0.17, 10.7, 11.0, 11.3], "bonds_at_the_saddle": "Ru–C 2.42 Å", "log10_prefactor": 12.5}, {"step": "Ru(dmbd)(CO)* → Ru(dmbd)* + CO*", "times": "2", "rev-vdW-DF2": [0.16, 0.6, 6.4, 7.5, 8.2], "r²SCAN+rVV10": [0.13, 0.64, 6.0, 7.1, 8.0], "optB88-vdW": [0.11, 0.56, 6.8, 7.8, 8.6], "RPBE": [0.12, 0.7, 5.3, 6.6, 7.5], "bonds_at_the_saddle": "Ru–C 2.58 Å", "log10_prefactor": 12.8}, {"step": "Ru(dmbd)* → Ru(CH3C(CH)C(CH2)CH3)* + H*", "times": "2", "rev-vdW-DF2": [0.6, 1.06, 3.3, 5.0, 6.2], "r²SCAN+rVV10": [0.66, 1.11, 2.7, 4.5, 5.8], "optB88-vdW": [0.72, 1.7, 3.7, 5.1], "RPBE": [0.8, 1.26, 1.1, 3.2, 4.7], "bonds_at_the_saddle": "C–H 1.84 Å", "log10_prefactor": 14.3}, {"step": "Ru(CH3C(CH)C(CH2)CH3)* → Ru* + CH3C(CH)C(CH2)CH3*", "times": "2/5", "note": "Its top isn't a converged saddle, but is held where a learned potential's was.", "rev-vdW-DF2": [0.93, 1.76, -6.6, -3.3, -1.0], "r²SCAN+rVV10": [0.81, 1.77, -6.7, -3.4, -1.1], "optB88-vdW": [0.9, 1.56, -4.5, -1.6, 0.5], "RPBE": [1.2, 1.85, -7.6, -4.1, -1.7], "log10_prefactor": 12.2}, {"step": "CH3C(CH)C(CH2)CH3* → CH3C(C)C(CH2)CH3* + H*", "times": "2/5", "rev-vdW-DF2": [0.23, 0.61, 9.3, 10.2, 10.8], "r²SCAN+rVV10": [0.21, 0.59, 9.5, 10.3, 11.0], "optB88-vdW": [0.17, 0.65, 8.8, 9.8, 10.5], "RPBE": [0.29, 0.68, 8.5, 9.6, 10.3], "bonds_at_the_saddle": "C–H 1.62 Å", "log10_prefactor": 15.5}, {"step": "CH3C(C)C(CH2)CH3* → CH3C(C)C(CH)CH3* + H*", "times": "2/5", "rev-vdW-DF2": [0.3, 0.7, 7.1, 8.2, 9.0], "r²SCAN+rVV10": [0.19, 0.72, 7.0, 8.1, 8.9], "optB88-vdW": [0.49, 0.86, 5.4, 6.8, 7.9], "RPBE": [0.53, 0.74, 6.7, 7.9, 8.8], "bonds_at_the_saddle": "C–H 1.65 Å", "log10_prefactor": 14.4}, {"step": "CH3C(C)C(CH)CH3* → CH3C(C)C(C)CH3* + H*", "times": "2/5", "rev-vdW-DF2": [0.0, 0.35, 10.4, 10.9, 11.3], "r²SCAN+rVV10": [0.04, 0.4, 9.9, 10.5, 10.9], "optB88-vdW": [0.02, 0.4, 9.9, 10.5, 10.9], "RPBE": [0.04, 0.41, 9.8, 10.4, 10.9], "bonds_at_the_saddle": "C–H 1.65 Å", "log10_prefactor": 14.0}, {"step": "CH3C(C)C(C)CH3* → 2 CH3CC*", "times": "2/5", "rev-vdW-DF2": [0.95, 1.86, -4.9, -1.5, 0.9], "r²SCAN+rVV10": [0.96, 1.98, -6.2, -2.6, 0.0], "optB88-vdW": [0.97, 1.82, -4.4, -1.1, 1.2], "RPBE": [0.78, 1.8, -4.3, -1.0, 1.3], "bonds_at_the_saddle": "C–C 2.36 Å", "log10_prefactor": 14.9}, {"step": "CH3CC* → CH2CC* + H*", "times": "4/5", "rev-vdW-DF2": [0.5, 1.27, 0.4, 2.5, 3.9], "r²SCAN+rVV10": [0.56, 1.37, -0.7, 1.6, 3.2], "optB88-vdW": [0.47, 1.31, 0.0, 2.1, 3.6], "RPBE": [0.55, 1.43, -1.3, 1.1, 2.7], "bonds_at_the_saddle": "C–H 1.63 Å", "log10_prefactor": 13.6}, {"step": "C2* + H* → CHC*", "times": "2", "rev-vdW-DF2": [-0.86, 0.71, 5.2, 6.5, 7.4], "r²SCAN+rVV10": [-0.96, 0.75, 4.8, 6.1, 7.1], "optB88-vdW": [-0.74, 0.66, 5.7, 6.9, 7.7], "RPBE": [-0.86, 0.74, 4.8, 6.2, 7.1], "bonds_at_the_saddle": "C–H 1.50 Å", "log10_prefactor": 12.7}, {"step": "CHC* + H* → C2H2*", "times": "2", "rev-vdW-DF2": [-0.38, 0.8, 4.3, 5.7, 6.8], "r²SCAN+rVV10": [-0.42, 0.88, 3.4, 5.0, 6.2], "optB88-vdW": [-0.45, 0.82, 4.1, 5.6, 6.6], "RPBE": [-0.46, 0.81, 4.2, 5.7, 6.7], "bonds_at_the_saddle": "C–H 1.57 Å", "log10_prefactor": 12.8}, {"step": "C2H2* → C2H2(g)", "times": "2", "rev-vdW-DF2": [1.87, 1.87, -1.9, 1.5, 3.8], "r²SCAN+rVV10": [2.08, 2.08, -4.2, -0.4, 2.2], "optB88-vdW": [1.77, 1.77, -0.8, 2.3, 4.5], "RPBE": [1.11, 1.11, 6.2, 8.1, 9.5], "log10_prefactor": 17.9}, {"step": "CO* → CO(g)", "times": "6", "rev-vdW-DF2": [1.77, 1.77, -2.3, 0.8, 3.0], "r²SCAN+rVV10": [1.87, 1.87, -3.4, -0.1, 2.2], "optB88-vdW": [1.72, 1.72, -1.7, 1.3, 3.4], "RPBE": [1.4, 1.4, 1.7, 4.1, 5.7], "log10_prefactor": 16.4}, {"step": "Ru* → Ru(s)", "times": "2/5", "reaction_energy_eV": {"rev-vdW-DF2": -1.86, "r²SCAN+rVV10": -1.65, "optB88-vdW": -1.77, "RPBE": -1.63}}, {"step": "2/3 Ru(s) + Si* → 1/3 Ru2Si3(s)", "times": "3/5", "reaction_energy_eV": {"rev-vdW-DF2": -1.12, "r²SCAN+rVV10": -1.31, "optB88-vdW": -1.09, "RPBE": -1.26}}]}, {"dose": "SiH4", "sum": "8/5 Ru(CH3C(CH)C(CH2)CH3)* + 4/5 CH2CC* + 3 SiH4(g) → 4/5 Ru2Si3(s) + 4 C2H2(g) + 10 H2(g) + 2 C2* + 3/5 Si*", "steps": [{"step": "Ru(CH3C(CH)C(CH2)CH3)* → Ru* + CH3C(CH)C(CH2)CH3*", "times": "8/5", "values": "as above"}, {"step": "CH3C(CH)C(CH2)CH3* → CH3C(C)C(CH2)CH3* + H*", "times": "8/5", "values": "as above"}, {"step": "CH3C(C)C(CH2)CH3* → CH3C(C)C(CH)CH3* + H*", "times": "8/5", "values": "as above"}, {"step": "CH3C(C)C(CH)CH3* → CH3C(C)C(C)CH3* + H*", "times": "8/5", "values": "as above"}, {"step": "CH3C(C)C(C)CH3* → 2 CH3CC*", "times": "8/5", "values": "as above"}, {"step": "CH3CC* → CH2CC* + H*", "times": "16/5", "values": "as above"}, {"step": "CH2CC* → CH2C* + C*", "times": "4", "rev-vdW-DF2": [0.08, 1.48, -3.0, -0.3, 1.6], "r²SCAN+rVV10": [-0.04, 1.4, -2.2, 0.3, 2.1], "optB88-vdW": [0.13, 1.59, -4.2, -1.3, 0.7], "RPBE": [0.53, 1.86, -7.1, -3.7, -1.3], "bonds_at_the_saddle": "C–C 1.83 Å", "log10_prefactor": 12.6}, {"step": "SiH4(g) → SiH4*", "times": "3", "rev-vdW-DF2": [-1.57, 0.0, 5.2, 5.1, 5.1], "r²SCAN+rVV10": [-1.78, 0.0, 5.2, 5.1, 5.1], "optB88-vdW": [-1.37, 0.0, 5.2, 5.1, 5.1], "RPBE": [-0.94, 0.0, 5.2, 5.1, 5.1]}, {"step": "CH2C* → CHC* + H*", "times": "4", "rev-vdW-DF2": [0.85, 1.44, -0.5, 2.0, 3.7], "r²SCAN+rVV10": [0.84, 1.44, -0.5, 2.0, 3.7], "optB88-vdW": [0.92, 1.54, -1.6, 1.1, 2.9], "RPBE": [0.91, 1.51, -1.3, 1.3, 3.2], "bonds_at_the_saddle": "C–H 1.62 Å", "log10_prefactor": 14.6}, {"step": "SiH4* → SiH3* + H*, with no saddle by assumption", "times": "3", "note": "Many starts of SiH4* fell apart as they relaxed on the learned potential PET-MAD, so the simulation lets it split and rejoin with no saddle, beside any path that has one. DFT didn't test that.", "reaction_energy_eV": {"rev-vdW-DF2": 0.0, "r²SCAN+rVV10": 0.05, "optB88-vdW": -0.03, "RPBE": 0.03}}, {"step": "SiH3* → SiH2* + H*", "times": "3", "rev-vdW-DF2": [0.3, 0.61, 7.8, 8.9, 9.6], "r²SCAN+rVV10": [0.36, 0.72, 6.7, 7.9, 8.8], "optB88-vdW": [0.3, 0.64, 7.5, 8.6, 9.4], "RPBE": [0.33, 0.67, 7.2, 8.4, 9.2], "bonds_at_the_saddle": "Si–H 3.53 Å", "log10_prefactor": 14.2}, {"step": "SiH2* → SiH* + H*", "times": "3", "rev-vdW-DF2": [0.11, 0.44, 9.3, 10.0, 10.5], "r²SCAN+rVV10": [0.06, 0.43, 9.4, 10.1, 10.6], "optB88-vdW": [0.2, 0.55, 8.2, 9.1, 9.7], "RPBE": [0.21, 0.57, 8.0, 9.0, 9.6], "bonds_at_the_saddle": "Si–H 3.46 Å", "log10_prefactor": 13.9}, {"step": "SiH* → Si* + H*", "times": "3", "rev-vdW-DF2": [0.17, 0.42, 9.6, 10.3, 10.8], "r²SCAN+rVV10": [0.28, 0.58, 8.0, 9.0, 9.7], "optB88-vdW": [0.19, 0.46, 9.2, 9.9, 10.5], "RPBE": [0.26, 0.51, 8.6, 9.5, 10.1], "bonds_at_the_saddle": "Si–H 2.82 Å", "log10_prefactor": 14.0}, {"step": "CHC* + H* → C2H2*", "times": "4", "values": "as above"}, {"step": "C2H2* → C2H2(g)", "times": "4", "values": "as above"}, {"step": "2 C* → C2*", "times": "2", "note": "Its top isn't a converged saddle, but is held where a learned potential's was.", "rev-vdW-DF2": [-0.04, 0.5, 2.7, 4.3], "r²SCAN+rVV10": [0.17, 1.46, -2.1, 0.6, 2.5], "optB88-vdW": [-0.14, 1.2, 0.7, 2.9, 4.4], "RPBE": [-0.55, 1.02, 2.6, 4.4, 5.7], "log10_prefactor": 13.4}, {"step": "2 H* → H2*", "times": "10", "rev-vdW-DF2": [0.1, 0.2, 10.9, 11.2, 11.5], "r²SCAN+rVV10": [0.07, 0.17, 11.2, 11.5, 11.7], "optB88-vdW": [0.12, 0.24, 10.4, 10.8, 11.2], "RPBE": [0.05, 0.16, 11.3, 11.6, 11.8], "bonds_at_the_saddle": "H–H 1.32 Å", "log10_prefactor": 12.9}, {"step": "H2* → H2(g)", "times": "10", "rev-vdW-DF2": [0.35, 0.35, 11.5, 12.1, 12.4], "r²SCAN+rVV10": [0.48, 0.48, 10.1, 10.9, 11.4], "optB88-vdW": [0.26, 0.26, 12.5, 12.8, 13.1], "RPBE": [0.13, 0.13, 13.0, 13.1, 13.1], "log10_prefactor": 15.1}, {"step": "Ru* → Ru(s)", "times": "8/5", "values": "as above"}, {"step": "2/3 Ru(s) + Si* → 1/3 Ru2Si3(s)", "times": "12/5", "values": "as above"}]}]}, "competing_reactions": {"fastest_steps_of_each_reactant_and_ligand": {"Ru(dmbd)(CO)3*": [{"step": "Ru(dmbd)(CO)3* → Ru(dmbd)(CO)2* + CO*", "values": "as above"}, {"step": "Ru(dmbd)(CO)3* → Ru(dmbd)(CO)3(g)", "rev-vdW-DF2": [0.8, 0.8, 9.4, 10.8, 11.8], "r²SCAN+rVV10": [1.0, 1.0, 7.3, 9.1, 10.3], "optB88-vdW": [0.89, 0.89, 8.5, 10.1, 11.1], "RPBE": [-0.55, 0.0, 13.0, 13.1, 13.1], "log10_prefactor": 17.9}, {"step": "Ru(dmbd)(CO)3* → Ru(CO)3* + dmbd*", "note": "Its top isn't a converged saddle, but is held where a learned potential's was.", "rev-vdW-DF2": [-1.8, 0.61, 5.1, 6.3, 7.1], "r²SCAN+rVV10": [-1.83, 0.54, 5.8, 6.9, 7.6], "optB88-vdW": [-1.61, 0.56, 5.7, 6.7, 7.5], "RPBE": [-0.85, 0.79, 3.2, 4.7, 5.7], "log10_prefactor": 11.7}], "SiH4*": [{"step": "SiH4* → SiH3* + H*, with no saddle by assumption", "values": "as above"}, {"step": "SiH4* → SiH3* + H*", "rev-vdW-DF2": [0.0, 0.35, 10.1, 10.7, 11.2], "r²SCAN+rVV10": [0.05, 0.44, 9.2, 9.9, 10.5], "optB88-vdW": [-0.03, 0.36, 10.1, 10.7, 11.2], "RPBE": [0.03, 0.41, 9.6, 10.3, 10.8], "bonds_at_the_saddle": "Si–H 3.26 Å", "log10_prefactor": 13.9}, {"step": "SiH4* → SiH4(g)", "rev-vdW-DF2": [1.57, 1.57, -0.4, 2.4, 4.4], "r²SCAN+rVV10": [1.78, 1.78, -2.7, 0.5, 2.8], "optB88-vdW": [1.37, 1.37, 1.7, 4.2, 5.9], "RPBE": [0.94, 0.94, 6.3, 7.9, 9.1], "log10_prefactor": 16.2}], "dmbd*": [{"step": "dmbd* → CH3C(CH2)C(CH2)CH2* + H*", "rev-vdW-DF2": [0.6, 0.89, 5.4, 6.7, 7.7], "r²SCAN+rVV10": [0.63, 0.95, 4.7, 6.2, 7.3], "optB88-vdW": [0.6, 0.88, 5.5, 6.9, 7.8], "RPBE": [0.74, 0.92, 5.1, 6.5, 7.5], "bonds_at_the_saddle": "C–H 1.70 Å", "log10_prefactor": 14.6}, {"step": "dmbd* → dmbd(g)", "rev-vdW-DF2": [1.52, 1.52, 3.4, 6.0, 7.9], "r²SCAN+rVV10": [1.63, 1.63, 2.1, 5.0, 7.0], "optB88-vdW": [1.41, 1.41, 4.5, 6.9, 8.7], "RPBE": [-0.1, 0.0, 13.0, 13.1, 13.1], "log10_prefactor": 19.4}, {"step": "dmbd* → CH3C(CH)C(CH2)CH3* + H*", "rev-vdW-DF2": [0.41, 1.22, 1.5, 3.5, 4.9], "r²SCAN+rVV10": [0.42, 1.27, 1.0, 3.1, 4.5], "optB88-vdW": [0.44, 1.29, 0.7, 2.9, 4.4], "RPBE": [0.47, 1.36, 0.0, 2.3, 3.9], "bonds_at_the_saddle": "C–H 1.78 Å", "log10_prefactor": 14.2}], "CO*": [{"step": "CO* → CO(g)", "values": "as above"}, {"step": "CO* → C* + O*", "rev-vdW-DF2": [0.97, 2.82, -17.4, -12.3, -8.6], "r²SCAN+rVV10": [0.8, 2.87, -17.9, -12.6, -9.0], "optB88-vdW": [0.95, 2.78, -16.9, -11.9, -8.3], "RPBE": [1.68, 3.33, -22.9, -16.8, -12.5], "bonds_at_the_saddle": "C–O 1.84 Å", "log10_prefactor": 12.5}]}, "the_precursor_alone": {"about": "One dose and purge of the precursor on the clean face at 400 °C, in rev-vdW-DF2's simulation.", "gases_given_off_less_taken_up_per_nm2": {"CO(g)": 8.4, "H2(g)": 4.4, "Ru(dmbd)(CO)3(g)": -2.8, "C2H2(g)": 0.23, "CH3CCH(g)": 0.049}, "left_on_each_nm2": {"CH2CC*": 1.9, "Ru(CH3C(CH)C(CH2)CH3)*": 1.2, "Ru(CH3C(CH2)C(CH2)CH2)*": 0.45, "C2*": 0.3}, "one_of_its_routes": "Ru(dmbd)(CO)3(g) → Ru(CH3C(CH)C(CH2)CH3)* + 3 CO(g) + 1/2 H2(g)", "steps": [{"step": "Ru(dmbd)(CO)3(g) → Ru(dmbd)(CO)3*", "values": "as above"}, {"step": "Ru(dmbd)(CO)3* → Ru(dmbd)(CO)2* + CO*", "values": "as above"}, {"step": "Ru(dmbd)(CO)2* → Ru(dmbd)(CO)* + CO*", "values": "as above"}, {"step": "Ru(dmbd)(CO)* → Ru(dmbd)* + CO*", "values": "as above"}, {"step": "Ru(dmbd)* → Ru(CH3C(CH)C(CH2)CH3)* + H*", "values": "as above"}, {"step": "CO* → CO(g)", "times": "3", "values": "as above"}, {"step": "2 H* → H2*", "times": "1/2", "values": "as above"}, {"step": "H2* → H2(g)", "times": "1/2", "values": "as above"}]}, "by_thermodynamics": {"about": "Each reactant's most favourable overall reaction by itself or with the film, whatever its rate, among the calculated solids and this network's gases, by rev-vdW-DF2's free energy at 300 °C.", "Ru(dmbd)(CO)3": {"reaction": "3/2 RuSi(s) + Ru(dmbd)(CO)3(g) → 3/2 SiO2(s) + 5/2 Ru(s) + 13/2 C(s) + 5/2 CH4(g)", "electronic energy, and free energy at 200, 300 and 400 °C with each gas at 1 bar, in eV": {"rev-vdW-DF2": [-8.8, -8.98, -9.01, -9.02], "r²SCAN+rVV10": [-9.41, -9.59, -9.62, -9.63], "optB88-vdW": [-9.35, -9.54, -9.56, -9.57], "RPBE": [-6.71, -6.89, -6.92, -6.93]}, "agreement": "The functionals agree on the sign at 300 °C, where they differ by up to 2.70 eV, or 31% of its mean size."}, "SiH4": {"reaction": "2 RuSi(s) + SiH4(g) → Ru2Si3(s) + 2 H2(g)", "electronic energy, and free energy at 200, 300 and 400 °C with each gas at 1 bar, in eV": {"rev-vdW-DF2": [-0.82, -1.31, -1.4, -1.49], "r²SCAN+rVV10": [-0.67, -1.16, -1.25, -1.34], "optB88-vdW": [-0.82, -1.3, -1.39, -1.49], "RPBE": [-0.56, -1.05, -1.14, -1.23]}, "agreement": "The functionals agree on the sign at 300 °C, where they differ by up to 0.26 eV, or 20% of its mean size."}}, "decomposition_in_the_gas": {"method": "Single points in Gaussian bases in our DFT code, on PBE0-D3(BJ) structures, for the single steps that a search with the learned potential OrbMol-v2 found likeliest. Saddles have transition-state theory's rates, and bonds that break without one a ceiling, from rejoining at every collision. The rates are for 10 Pa of the vapour in 100 Pa of N2, and are forward ones alone, so less is lost where the products rejoin. Surfaces, chains and routes of several steps aren't counted, and can be far faster. Against 5 measured rates of silanes' and aluminium alkyls' eliminations at high pressure, the rates were off by a mean factor of 18.1 in ωB97M-V, 19.8 in PBE0-D3(BJ) and 86.0 in r²SCAN-D4. As free-energy barriers, in ωB97M-V, 8 differences between them of over 0.2 eV (0.68 on average) were 29% off, and 100% had the right sign. So ωB97M-V missed our pass mark (tenfold, with differences under 50% off and 85% right in sign). No transition metal's rate was checked, nor the slowing at low pressure. These rates aren't in the simulation.", "Ru(dmbd)(CO)3": {"fastest_at_400_°C": "Ru(dmbd)(CO)3 → Ru(dmbd)(CO)2 + CO", "log10 of a ceiling on the calculated channels' forward rate per second at 200, 300 and 400 °C": {"ωB97M-V": [0.7, 3.8, 5.8], "PBE0-D3(BJ)": [-1.4, 2.1, 4.5], "r²SCAN-D4": [-1.9, 1.7, 4.2], "ωB97M(2)": [-1.0, 2.4, 4.8], "CCSD(T)": [0.2, 3.4, 5.5]}}, "SiH4": {"fastest_at_400_°C": "SiH4 → SiH2 + H2", "doubts": ["This molecule is one of the check's. At 837 °C and high pressure, ωB97M-V's rate for single molecules is 7.4 times too slow."], "log10 of the calculated channels' forward rate per second at 200, 300 and 400 °C": {"ωB97M-V": [-13.9, -9.4, -6.3], "PBE0-D3(BJ)": [-14.8, -10.2, -6.9], "r²SCAN-D4": [-15.2, -10.5, -7.2], "ωB97M(2)": [-14.9, -10.2, -7.0], "CCSD(T)": [-14.4, -9.8, -6.7]}}}}, "simulated_growth": {"about": "Simulated every 25 °C. Growth is the metal's atoms a nm² in the last cycle, and counts from 0.15. It's unlimited, as in chemical vapour deposition, if it's over 30 or if a dose of the precursor by itself still deposits over a quarter as much after 200 to 1,900 s of it, on the shared steps, which lack any traps or routes that this cycle's add. That deposit may then still be changing, by tenfold or more. What one reactant deposits otherwise is named at about that share, and etching is a net loss of the metal. Such rates assume an endless supply of gas. Self-limited growth needn't be saturated, since the cycle may clear the residues that stop a reactant by itself. A window is where growth is self-limited, the metal's share of the deposit is within 9 at.% of the film's, the precursor doesn't go on depositing with its residues, and no foreign solid is named. One is named only if it's favoured at the end of every dose (in unlimited growth, of the precursor's), among the elements and the incomplete set of compounds, nearly all binary, that were calculated. The face also has to hold over one atom a nm² of each of its foreign elements, even if only in whole ligands, so a solid may be favoured within a window too. Of several, the one that gains most for each of its atoms is named, though another may be more stable. Where the cycles swing, and no solid passes that test in all of them, one that passes it in over half of them is named. Here the precursor by itself gets up to 2,900 s, which end in up to 600 doses of 2 s. All four functionals put every checked deposition from a halide, a carbonyl or RuO4 too far uphill, by about half of its enthalpy's mean size, so a lack of growth, or etching, may be false even where they agree.", "doubt": "Any metal from the precursor by itself grows at this compound face's rates, though it would soon cover the face, so such growth may be false. The precursor's carbon has no sink in the model's main runs, so any that stays shuts the face, and limits the growth by assumption. A lack of deposition by the precursor alone, or a window's upper end, is therefore no sign that it's stable. In the other limit, if its carbon can also become graphite with no barrier, which may be too easy, the precursor alone first goes on depositing at 375 °C in rev-vdW-DF2. Only bare C atoms and chains become graphite, so any other fragments can jam the face, and delay that by over 100 K.", "rev-vdW-DF2": {"outcomes": {"50 to 225 °C": "no growth of RuSi, with solid SiC favoured", "250 to 350 °C": "no growth of RuSi, with solid C favoured", "375 °C": "self-limited growth, off the film's composition, with solid C favoured", "400 to 425 °C": "self-limited growth, off the film's composition, with solid SiC favoured", "450 to 500 °C": "self-limited growth, off the film's composition, with solid C favoured; the precursor by itself deposits more if its residues can form RuC (which is unstable to its elements at 300 °C, and so stands for an impure film)", "525 to 650 °C": "unlimited growth, off the film's composition, with solid C favoured; the precursor by itself deposits more if its residues can form RuC (which is unstable to its elements at 300 °C, and so stands for an impure film)"}, "°C": [100, 150, 200, 250, 300, 350, 400], "Ru in a cycle": [0, 0, 0, 0, 0.012, 0, 0.8], "Si in a cycle": [0, 0, 0, 0, 0.018, 0, 1.2], "Ru from the precursor alone, with no sink for its carbon": [0, 0, 0, 0, 0, 0, 0], "Ru from the precursor alone, if its residues can form solids, and its carbon graphite, with no barrier": [0, 0, 0, 0, 0, 0.0092, 1.0], "still_changing_in_the_last_cycle": "300 to 350 °C", "where_the_layer_swings_from_cycle_to_cycle_so_that_the_last_ones'_mean_is_given": "475 °C", "C left in broken ligands by its first dose": [0.0064, 3.1, 16, 16, 16, 16, 16], "at_350_°C_where_the_cycles_give_no_growth": {"left_on_each_nm2": {"Si*": 15, "CH2CC*": 5.8, "CH2C(C)CCH*": 0.14, "C2*": 0.12}, "most_limiting_step": "CHC* + H* → C2H2*, in the dose and purge of SiH4. Its barrier on the bare face is 0.80 eV. Made ten times faster both ways, it raises the growth a few cycles later from 3.3e-05 to 0.0019, the most of 24 tried that pile up no residue. Over the last 20 of 200 more cycles the mean growth is 0.19 with that haste, and 1.2e-07 without."}}, "r²SCAN+rVV10": {"outcomes": {"50 to 350 °C": "no growth of RuSi, with solid SiC favoured", "375 °C": "self-limited growth, off the film's composition, with solid C favoured", "400 °C": "self-limited growth, off the film's composition, with solid SiC favoured", "425 °C": "self-limited growth, off the film's composition, with solid C favoured; the precursor by itself deposits more if its residues can form RuC (which is unstable to its elements at 300 °C, and so stands for an impure film)", "450 to 650 °C": "unlimited growth, off the film's composition, with solid C favoured; the precursor by itself deposits more if its residues can form RuC (which is unstable to its elements at 300 °C, and so stands for an impure film)"}, "°C": [100, 150, 200, 250, 300, 350, 400], "Ru in a cycle": [0, 0, 0, 0, 0.013, 0.12, 1.1], "Si in a cycle": [0, 0, 0, 0, 0.019, 0.19, 1.7], "Ru from the precursor alone, with no sink for its carbon": [0, 0, 0, 0, 0, 0, 0], "Ru from the precursor alone, if its residues can form solids, and its carbon graphite, with no barrier": [0, 0, 0, 0, 0, 0.021, 0.84], "still_changing_in_the_last_cycle": "325 °C", "earlier_cycles_that_did_grow_where_the_last_doesn't,_if_ten_or_more": {"350 °C": 11}, "C left in broken ligands by its first dose": [0, 0.63, 11, 16, 16, 16, 16], "at_350_°C_where_the_cycles_give_no_growth": {"left_on_each_nm2": {"Si*": 14, "CH2CC*": 3.2, "Ru(CH3C(CH)C(CH2)CH3)*": 0.67, "Ru(CH3C(CH2)C(CH2)CH2)*": 0.37}, "most_limiting_step": "Ru(CH3C(CH)C(CH2)CH3)* → Ru* + CH3C(CH)C(CH2)CH3*, in the dose and purge of SiH4. Its barrier on the bare face is 1.77 eV. Made ten times faster both ways, it raises the growth a few cycles later from 0.12 to 0.42, the most of 26 tried that pile up no residue. Over the last 20 of 200 more cycles the mean growth is 0.42 with that haste, and 0.12 without. It makes a bare adatom, which real growth may not need."}}, "optB88-vdW": {"outcomes": {"50 to 200 °C": "no growth of RuSi, with solid SiC favoured", "225 °C": "no growth of RuSi, with solid C favoured", "250 °C": "no growth of RuSi, with solid SiC favoured", "275 to 600 °C": "no growth of RuSi, with solid C favoured", "625 to 650 °C": "no growth of RuSi, with solid SiC favoured"}, "°C": [100, 150, 200, 250, 300, 350, 400], "Ru in a cycle": [0, 0, 0, 0.0076, 0, 0, 0], "Si in a cycle": [0, 0, 0, 0.011, 0, 0, 0], "Ru from the precursor alone, with no sink for its carbon": [0, 0, 0, 0, 0, 0, 0], "Ru from the precursor alone, if its residues can form solids, and its carbon graphite, with no barrier": [0, 0, 0, 0, 0, 0, 3.2], "still_changing_in_the_last_cycle": "250 °C", "C left in broken ligands by its first dose": [0.02, 2.9, 16, 16, 16, 17, 19], "at_400_°C_where_the_cycles_give_no_growth": {"left_on_each_nm2": {"Si*": 14, "CH2CC*": 4.8, "C2*": 1.7}, "most_limiting_step": "Ru(dmbd)(CO)3* → Ru(dmbd)(CO)2* + CO*, in the dose and purge of Ru(dmbd)(CO)3. Its barrier on the bare face is 0.00 eV. Made ten times faster both ways, it raises the growth a few cycles later from 5.1e-05 to 0.00049, the most of 26 tried that pile up no residue. Over the last 20 of 200 more cycles the mean growth is 0.00036 with that haste, and 5.1e-05 without."}}, "RPBE": {"outcomes": {"50 to 650 °C": "no growth of RuSi"}, "°C": [100, 150, 200, 250, 300, 350, 400], "Ru in a cycle": [0, 0, 0, 0, 0, 0, 0], "Si in a cycle": [0, 0, 0, 0, 0, 0, 0], "Ru from the precursor alone, with no sink for its carbon": [0, 0, 0, 0, 0, 0, 0], "Ru from the precursor alone, if its residues can form solids, and its carbon graphite, with no barrier": [0, 0, 0, 0, 0, 0, 0], "C left in broken ligands by its first dose": [0, 0, 0, 0, 0, 0, 0], "at_400_°C_where_the_cycles_give_no_growth": {"left_on_each_nm2": {"Si*": 14}, "most_limiting_step": "Ru(dmbd)(CO)3* → Ru(dmbd)(CO)2* + CO*, in the dose and purge of Ru(dmbd)(CO)3. Its barrier on the bare face is 0.19 eV. Made ten times faster both ways, it raises the growth a few cycles later from 4.5e-08 to 3.3e-07, the most of 23 tried that pile up no residue. Over the last 20 of 200 more cycles the mean growth is 4.5e-07 with that haste, and 4.5e-08 without."}}, "rev-vdW-DF2, if every adsorbate crowds every other": {"50 to 125 °C": "no growth of RuSi", "150 °C": "no growth of RuSi, with solid SiC favoured", "175 to 300 °C": "no growth of RuSi, with solid C favoured", "325 to 350 °C": "no growth of RuSi", "375 °C": "no growth of RuSi; the precursor by itself deposits more if its residues can form RuC (which is unstable to its elements at 300 °C, and so stands for an impure film)", "400 to 425 °C": "no growth of RuSi", "450 to 475 °C": "no growth of RuSi; the precursor by itself deposits more if its residues can form RuC (which is unstable to its elements at 300 °C, and so stands for an impure film)", "500 to 525 °C": "no growth of RuSi", "550 to 650 °C": "no growth of RuSi; the precursor by itself deposits more if its residues can form RuC (which is unstable to its elements at 300 °C, and so stands for an impure film)"}}, "one_simulated_cycle": {"about": "Cycle 14 of rev-vdW-DF2's simulation at 400 °C, on each nm². Only the largest amounts are given.", "doses": [{"dose": "Ru(dmbd)(CO)3", "gases_given_off_less_taken_up": {"CO(g)": 2.4, "Ru(dmbd)(CO)3(g)": -0.8, "C2H2(g)": 0.58, "H2(g)": 0.26}, "left_after_its_purge": {"Si*": 14, "C2*": 1.9, "CH2CC*": 1.6, "Ru(CH3C(CH)C(CH2)CH3)*": 0.42, "Ru(CH3C(CH2)C(CH2)CH2)*": 0.22, "CHC*": 0.17}, "change_in_solids": {"Ru2Si3(s)": 0.22}}, {"dose": "SiH4", "gases_given_off_less_taken_up": {"H2(g)": 3.7, "C2H2(g)": 1.8, "SiH4(g)": -1.2}, "left_after_its_purge": {"Si*": 14, "C2*": 3.4, "CHC*": 0.18, "Ru(CH3C(CH)C(CH2)CH3)*": 0.16, "Ru(CH3C(CH2)C(CH2)CH2)*": 0.13, "CH2CC*": 0.061}, "change_in_solids": {"Ru2Si3(s)": 0.18}}]}, "simulated_window_up_to_400_°C": {"rev-vdW-DF2": "none", "r²SCAN+rVV10": "none", "optB88-vdW": "none", "RPBE": "none", "agreement": "No functional has one.", "rev-vdW-DF2, if every adsorbate crowds every other": "none", "self-limited growth, without the window's other conditions": {"rev-vdW-DF2": "375 to 400 °C", "r²SCAN+rVV10": "375 to 400 °C", "optB88-vdW": "none", "RPBE": "none"}}}